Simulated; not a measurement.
{"formula": "PtBi2", "space_group": "P31m", "property": "one free layer's structure and bands, and the energy to peel it off the crystal", "method": {"name": "r²SCAN+rVV10", "program": "dft", "known_error": "In our tests its exfoliation energies lay within the wide scatter of measurements for three crystals and 35% under the one measurement for a fourth, and of gapless layers only graphene has been compared, whose work function it put 0.3 eV too low."}, "notes": ["The layer is polar, so its work functions are for its lower face and then its upper one, by the heights in its structure.", "The layer's values leave out spin–orbit coupling.", "The layer was relaxed with about 14 Å of vacuum between its images, keeping its symmetry, and wasn't tested for distortions or unstable vibrations. Its cell is converged to about 0.3% by its stress, with any steps made between relaxations in fixed cells.", "The space group and the ground state are the bulk crystal's, as are the sizes of the errors in the later notes, though their warnings about the method hold for the layer too.", "The remaining notes are on the crystal's structure and ground state.", "A real form can lie above another if it is made at high pressure or temperature. DFT can also misrank two forms, as r²SCAN puts rutile above anatase, and hcp Co above bcc."], "caution": "Some of these results are doubtful; see the notes after them.", "values": {"exfoliation_energy_meV_per_Å2": 44.2, "exfoliation_energy_meV_per_atom": 185, "layer_band_gap_eV": 0.0, "layer_states_at_fermi_level_per_eV_per_atom": 0.39, "layer_work_function_eV": [3.95, 3.79], "layer_step_in_vacuum_level_eV": 0.16, "layer_magnetic_order": "none", "layer_thickness_between_outermost_nuclei_Å": 3.85, "layer_strain_when_freed_percent": -1.1, "layer_spacing_in_the_crystal_Å": 6.21, "shortest_contact_between_layers_Å": 3.52}, "structure": {"free_layer": {"layer_group_in_its_standard_setting": "p31m", "cell": {"a": 6.522, "b": 6.522, "gamma": 120.0}, "columns": ["element", "x", "y", "height_Å"], "atoms": [["Pt", 0.0, 0.2606, 0.246], ["Pt", 0.2606, 0.0, 0.246], ["Pt", 0.7394, 0.7394, 0.246], ["Bi", 0.0, 0.0, -1.924], ["Bi", 0.3333, 0.6667, -1.077], ["Bi", 0.6667, 0.3333, -1.077], ["Bi", 0.0, 0.6053, 1.924], ["Bi", 0.3947, 0.3947, 1.924], ["Bi", 0.6053, 0.0, 1.924]], "relaxed_in": "r²SCAN+rVV10"}, "bulk_crystal": {"cell": {"a": 6.596, "c": 6.213}, "sites": [["Pt", "3c", 0.2652, 0, 0], ["Bi", "1a", 0, 0, 0.3385], ["Bi", "2b", "1/3", "2/3", 0.2174], ["Bi", "3c", 0.6123, 0, 0.729]], "relaxed_in": "r²SCAN+rVV10", "starting_structure": "a calculated one from the Materials Project"}}, "ground_state": {"method": "r²SCAN+rVV10", "program": "dft", "energy_above_hull_meV_per_atom": 51, "magnetic_order": "none"}, "notes_on_the_results": {"notes": ["The shortest contact between the crystal's layers is Bi–Bi, which may be partly a chemical bond, unlike those in the van der Waals crystals of our tests.", "The remaining notes are on the crystal's structure and ground state.", "The crystal lies 51 meV per atom above another structure of this formula, one from the Materials Project in space group Pbca."]}, "run_times": {"this_property": ["r²SCAN+rVV10 single point, 7 runs (9 atoms): from 15 s (81 k-points, spin-polarised, cell with vacuum) to 67 s (891 k-points) on 16 vCPUs (AMD EPYC), summing to 4.0 min.", "r²SCAN+rVV10 single point, 2 runs (9 atoms, 81 k-points, cell with vacuum): 22 to 31 s each on 4 vCPUs (AMD EPYC).", "r²SCAN+rVV10 relaxation in a fixed cell, 3 runs (9 atoms, 81 k-points, cell with vacuum): from 14 s (5 steps) to 21 s (6 steps) on 16 vCPUs (AMD EPYC), summing to 50 s.", "r²SCAN+rVV10 single point with band energies (9 atoms, 81 k-points, bands at 54 k-points, cell with vacuum): 27 s on 16 vCPUs (AMD EPYC).", "Together these used 88 vCPU-minutes."]}}